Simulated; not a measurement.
{"material": "β-Al₁.₂₅In₀.₅Ga₀.₂₅O₃/β-In₀.₂₅Ga₁.₇₅O₃ on β-In₀.₂₅Ga₁.₇₅O₃(010)", "family": "junctions of β-Ga₂O₃'s alloys", "design": {"substrate": "beta-In0.25Ga1.75O3", "face": "010", "first": "beta-Al1.25In0.5Ga0.25O3", "second": "beta-In0.25Ga1.75O3"}, "junction": "β-Al₁.₂₅In₀.₅Ga₀.₂₅O₃/β-In₀.₂₅Ga₁.₇₅O₃ on β-In₀.₂₅Ga₁.₇₅O₃(010)", "structure": "β-gallia", "substrate": "β-In₀.₂₅Ga₁.₇₅O₃", "face": "(010)", "method": {"program": "dft", "version": "0.2.0 for most permittivities and relaxations of superlattices", "settings": "PAW at 520 eV. Each layer is relaxed in r²SCAN as a strained bulk crystal. Its band edges are those of a dielectric-dependent hybrid, which is PBE0 with its share of exact exchange set once to the inverse of the layer's electronic permittivity in r²SCAN. r²SCAN adds the shifts from a finer k-mesh and from spin–orbit coupling. The potentials at the atoms of an r²SCAN superlattice line up the two layers, whose middles are held while the interfaces relax, and the barriers are the mean of its two interfaces'."}, "check_against_measurements": {"summary": "The barrier for electrons was compared with 10 measured junctions of β-(Al,Ga)₂O₃ on β-Ga₂O₃ (Bhuiyan et al., 2020, 2021 and 2023; Wakabayashi et al., 2018), each a valence offset from photoemission plus measured gaps, with up to 52% Al, which was rounded to eighths. Its mean error was 0.07 eV in a value and 0.12 eV in a change between two junctions, but nine of the ten come from one laboratory and are uncertain by 0.15 to 0.2 eV, and four are on (100), which isn't offered here since its calculated value depends by up to 0.2 eV on where the alloy's cell is cut. The barrier for holes, on which the type of alignment rests, failed its check, and the face's effect, alloys with In or more Al, other substrates and the gaps are unchecked.", "properties": {"barrier for electrons": {"bar": "met", "least_change_taken_as_resolved": "0.2 eV"}}, "failed": {"barrier for holes": "an error in a change of 0.133 eV, against a bar of 0.06 and 0.125 for predicting no change"}}, "warnings": "An alloy is one small ordered cell, the interfaces are undoped, and the atoms don't vibrate. Whether a layer could be grown, or would relax its strain, separate or take another structure, is untested.", "definitions": "The barrier for electrons is the second layer's conduction edge less the first's, and that for holes is the first's valence edge less the second's. Of the four methods, the last is the result, and the only one that the check against measurements speaks of. The substrate only sets the lattice in the plane. Strain is positive under tension, against a lattice that in an alloy is interpolated linearly between calculated ones.", "barriers_from_the_first_layer_into_the_second_eV": {"r²SCAN": {"electrons": -0.61, "holes": 0.195}, "HSE06": {"electrons": -0.52, "holes": 0.167}, "dielectric-dependent hybrid": {"electrons": -0.653, "holes": -0.098}, "that hybrid with spin–orbit coupling": {"electrons": -0.653, "holes": -0.098}}, "calculated_alignment": "between straddling and staggered, as one barrier is under 0.1 eV", "layers": [{"material": "β-Al₁.₂₅In₀.₅Ga₀.₂₅O₃", "is_an_ordered_model_of_an_alloy": true, "strains_along_the_cell_vectors_in_the_plane_percent": [1.12, 0.79], "principal_strains_in_the_plane_percent": [0.53, 1.23], "strain_along_the_growth_percent": -0.06, "mean_bonds_A": {"In–O": 2.146, "Al–O": 1.981, "Al–O in tetrahedra": 1.79, "Ga–O in tetrahedra": 1.83}, "electronic_permittivity_r2scan": 3.33, "share_of_exact_exchange": 0.3, "orbitals_of_the_edges_r2scan": {"valence": {"O 2p": 0.969, "Al 3p": 0.019}, "conduction": {"O 2s": 0.269, "O 2p": 0.114, "In 5s": 0.277, "In 5p": 0.02, "Al 3s": 0.172, "Al 3p": 0.009, "Ga 4s": 0.139}}, "gap_eV": {"r²SCAN": 3.197, "HSE06": 4.265, "dielectric-dependent hybrid": 5.498, "that hybrid with spin–orbit coupling": 5.499}, "structure_before_relaxing_A": {"symbols": ["O", "O", "O", "O", "O", "O", "O", "O", "O", "O", "O", "O", "In", "In", "Al", "Al", "Al", "Al", "Al", "Ga"], "cell": [[5.861, 0.0, 0.0], [-2.865968, 12.101253, 0.0], [0.0, 0.0, 3.035921]], "positions": [[0.171825, 1.996707, 0.0], [2.803931, 2.093517, 0.0], [0.084757, 6.002222, 0.0], [2.910275, 6.099032, 0.0], [0.191102, 10.007736, 0.0], [2.823207, 10.104546, 0.0], [4.343259, 0.048405, 1.51796], [1.624086, 3.95711, 1.51796], [4.256191, 4.05392, 1.51796], [-1.261159, 8.047333, 1.51796], [1.370947, 8.144143, 1.51796], [-1.348227, 12.052848, 1.51796], [3.046217, 4.114426, 0.0], [-0.051185, 7.986827, 0.0], [1.381799, 1.9362, 1.51796], [1.613233, 10.165053, 1.51796], [4.401558, 1.089113, 0.0], [-1.406526, 11.01214, 0.0], [0.026458, 4.961514, 1.51796], [2.968574, 7.139739, 1.51796]]}, "structure_after_relaxing_A": {"symbols": ["O", "O", "O", "O", "O", "O", "O", "O", "O", "O", "O", "O", "In", "In", "Al", "Al", "Al", "Al", "Al", "Ga"], "cell": [[5.861, 0.0, 0.0], [-2.865968, 12.101253, 0.0], [0.0, 0.0, 3.0501]], "positions": [[0.159737, 1.756976, -0.0], [2.765634, 1.881011, -0.0], [0.118503, 5.802652, -0.0], [2.863326, 6.212323, 0.0], [0.2272, 10.226777, 0.0], [2.823829, 10.350799, 0.0], [4.350414, 0.113866, 1.52505], [1.434, 3.742733, 1.52505], [4.383149, 4.023497, 1.52505], [-1.340669, 8.144928, 1.52505], [1.529859, 8.385944, 1.52505], [-1.364473, 11.997705, 1.52505], [2.972415, 4.048609, -0.0], [0.049844, 8.015556, 0.0], [1.315559, 1.74668, 1.52505], [1.657346, 10.36908, 1.52505], [4.383162, 1.019342, -0.0], [-1.393418, 11.080369, 0.0], [0.038092, 4.863841, 1.52505], [2.976812, 7.229841, 1.52505]]}}, {"material": "β-In₀.₂₅Ga₁.₇₅O₃", "is_an_ordered_model_of_an_alloy": true, "strains_along_the_cell_vectors_in_the_plane_percent": [0.0, 0.0], "principal_strains_in_the_plane_percent": [0.0, 0.0], "strain_along_the_growth_percent": 0.03, "mean_bonds_A": {"In–O": 2.141, "Ga–O": 2.011, "Ga–O in tetrahedra": 1.848}, "electronic_permittivity_r2scan": 3.82, "share_of_exact_exchange": 0.262, "orbitals_of_the_edges_r2scan": {"valence": {"O 2p": 0.984, "Ga 3d": 0.011}, "conduction": {"O 2s": 0.308, "O 2p": 0.015, "In 5s": 0.106, "Ga 4s": 0.559, "Ga 4p": 0.011}}, "gap_eV": {"r²SCAN": 2.782, "HSE06": 3.912, "dielectric-dependent hybrid": 4.746, "that hybrid with spin–orbit coupling": 4.747}, "structure_before_relaxing_A": {"symbols": ["O", "O", "O", "O", "O", "O", "O", "O", "O", "O", "O", "O", "In", "Ga", "Ga", "Ga", "Ga", "Ga", "Ga", "Ga"], "cell": [[5.861, 0.0, 0.0], [-2.865968, 12.101253, 0.0], [0.0, 0.0, 3.086]], "positions": [[0.171825, 1.996707, 0.0], [2.803931, 2.093517, 0.0], [0.084757, 6.002222, 0.0], [2.910275, 6.099032, 0.0], [0.191102, 10.007736, 0.0], [2.823207, 10.104546, 0.0], [4.343259, 0.048405, 1.543], [1.624086, 3.95711, 1.543], [4.256191, 4.05392, 1.543], [-1.261159, 8.047333, 1.543], [1.370947, 8.144143, 1.543], [-1.348227, 12.052848, 1.543], [3.046217, 4.114426, 0.0], [-0.051185, 7.986827, 0.0], [1.381799, 1.9362, 1.543], [1.613233, 10.165053, 1.543], [4.401558, 1.089113, 0.0], [-1.406526, 11.01214, 0.0], [0.026458, 4.961514, 1.543], [2.968574, 7.139739, 1.543]]}, "structure_after_relaxing_A": {"symbols": ["O", "O", "O", "O", "O", "O", "O", "O", "O", "O", "O", "O", "In", "Ga", "Ga", "Ga", "Ga", "Ga", "Ga", "Ga"], "cell": [[5.861, 0.0, 0.0], [-2.865968, 12.101253, 0.0], [0.0, 0.0, 3.086981]], "positions": [[0.136097, 1.854593, 0.0], [2.745886, 1.959608, 0.0], [0.1395, 6.067991, 0.0], [2.956919, 6.281229, 0.0], [0.186594, 10.015025, 0.0], [2.810455, 10.108569, 0.0], [4.326819, 0.004316, 1.54349], [1.513977, 3.885846, 1.54349], [4.414574, 4.054143, 1.54349], [-1.205242, 8.082825, 1.54349], [1.381438, 8.207431, 1.54349], [-1.386282, 11.984936, 1.54349], [3.024133, 4.14363, 0.0], [-0.011925, 8.022356, 0.0], [1.319384, 1.822645, 1.54349], [1.597009, 10.188692, 1.54349], [4.357974, 1.011979, 0.0], [-1.42324, 10.978329, 0.0], [0.061855, 5.051211, 1.54349], [3.004398, 7.287177, 1.54349]]}}], "superlattice": {"thicknesses_A": {"β-Al₁.₂₅In₀.₅Ga₀.₂₅O₃": 10.7, "β-In₀.₂₅Ga₁.₇₅O₃": 10.8}, "atoms_held": [2, 5, 9, 12, 16, 19, 22, 25, 29, 32, 36, 39, 44, 47, 50, 53, 58, 61, 64, 67, 71, 74, 78, 81, 85, 88, 93, 96, 100, 103, 107, 110, 113, 116, 121, 124, 127, 130, 135, 138], "structure_before_relaxing_A": {"symbols": ["O", "O", "O", "O", "O", "O", "O", "O", "O", "O", "O", "O", "O", "O", "O", "O", "O", "O", "O", "O", "O", "O", "O", "O", "O", "O", "O", "O", "O", "O", "O", "O", "O", "O", "O", "O", "O", "O", "O", "O", "O", "O", "In", "In", "In", "In", "In", "In", "In", "Al", "Al", "Al", "Al", "Al", "Al", "Al", "Al", "Al", "Al", "Al", "Al", "Al", "Al", "Al", "Al", "Al", "Ga", "Ga", "Ga", "Ga", "O", "O", "O", "O", "O", "O", "O", "O", "O", "O", "O", "O", "O", "O", "O", "O", "O", "O", "O", "O", "O", "O", "O", "O", "O", "O", "O", "O", "O", "O", "O", "O", "O", "O", "O", "O", "O", "O", "O", "O", "O", "O", "In", "In", "In", "Ga", "Ga", "Ga", "Ga", "Ga", "Ga", "Ga", "Ga", "Ga", "Ga", "Ga", "Ga", "Ga", "Ga", "Ga", "Ga", "Ga", "Ga", "Ga", "Ga", "Ga", "Ga", "Ga", "Ga", "Ga"], "cell": [[5.861, 0.0, 0.0], [-2.865968, 12.101253, 0.0], [0.0, 0.0, 21.479784]], "positions": [[0.159737, 1.756976, 0.0], [0.159737, 1.756976, 3.0501], [0.159737, 1.756976, 6.1002], [0.159737, 1.756976, 9.1503], [2.765634, 1.881011, 3.0501], [2.765634, 1.881011, 6.1002], [2.765634, 1.881011, 9.1503], [0.118503, 5.802652, 0.0], [0.118503, 5.802652, 3.0501], [0.118503, 5.802652, 6.1002], [0.118503, 5.802652, 9.1503], [2.863326, 6.212323, 3.0501], [2.863326, 6.212323, 6.1002], [2.863326, 6.212323, 9.1503], [0.2272, 10.226777, 0.0], [0.2272, 10.226777, 3.0501], [0.2272, 10.226777, 6.1002], [0.2272, 10.226777, 9.1503], [2.823829, 10.350799, 3.0501], [2.823829, 10.350799, 6.1002], [2.823829, 10.350799, 9.1503], [4.350414, 0.113866, 1.52505], [4.350414, 0.113866, 4.57515], [4.350414, 0.113866, 7.62525], [1.434, 3.742733, 1.52505], [1.434, 3.742733, 4.57515], [1.434, 3.742733, 7.62525], [1.434, 3.742733, 10.67535], [4.383149, 4.023497, 1.52505], [4.383149, 4.023497, 4.57515], [4.383149, 4.023497, 7.62525], [-1.340669, 8.144928, 1.52505], [-1.340669, 8.144928, 4.57515], [-1.340669, 8.144928, 7.62525], [-1.340669, 8.144928, 10.67535], [1.529859, 8.385944, 1.52505], [1.529859, 8.385944, 4.57515], [1.529859, 8.385944, 7.62525], [-1.364473, 11.997705, 1.52505], [-1.364473, 11.997705, 4.57515], [-1.364473, 11.997705, 7.62525], [-1.364473, 11.997705, 10.67535], [2.972415, 4.048609, 0.0], [2.972415, 4.048609, 3.0501], [2.972415, 4.048609, 6.1002], [2.972415, 4.048609, 9.1503], [0.049844, 8.015556, 3.0501], [0.049844, 8.015556, 6.1002], [0.049844, 8.015556, 9.1503], [1.315559, 1.74668, 1.52505], [1.315559, 1.74668, 4.57515], [1.315559, 1.74668, 7.62525], [1.657346, 10.36908, 1.52505], [1.657346, 10.36908, 4.57515], [1.657346, 10.36908, 7.62525], [1.657346, 10.36908, 10.67535], [4.383162, 1.019342, 0.0], [4.383162, 1.019342, 3.0501], [4.383162, 1.019342, 6.1002], [4.383162, 1.019342, 9.1503], [-1.393418, 11.080369, 3.0501], [-1.393418, 11.080369, 6.1002], [-1.393418, 11.080369, 9.1503], [0.038092, 4.863841, 1.52505], [0.038092, 4.863841, 4.57515], [0.038092, 4.863841, 7.62525], [2.976812, 7.229841, 1.52505], [2.976812, 7.229841, 4.57515], [2.976812, 7.229841, 7.62525], [2.976812, 7.229841, 10.67535], [0.136097, 1.854593, 12.218841], [0.136097, 1.854593, 15.305822], [0.136097, 1.854593, 18.392803], [2.745886, 1.959608, 12.218841], [2.745886, 1.959608, 15.305822], [2.745886, 1.959608, 18.392803], [2.745886, 1.959608, 0.0], [0.1395, 6.067991, 12.218841], [0.1395, 6.067991, 15.305822], [0.1395, 6.067991, 18.392803], [2.956919, 6.281229, 12.218841], [2.956919, 6.281229, 15.305822], [2.956919, 6.281229, 18.392803], [2.956919, 6.281229, 0.0], [0.186594, 10.015025, 12.218841], [0.186594, 10.015025, 15.305822], [0.186594, 10.015025, 18.392803], [2.810455, 10.108569, 12.218841], [2.810455, 10.108569, 15.305822], [2.810455, 10.108569, 18.392803], [2.810455, 10.108569, 0.0], [4.326819, 0.004316, 10.67535], [4.326819, 0.004316, 13.762331], [4.326819, 0.004316, 16.849312], [4.326819, 0.004316, 19.936293], [1.513977, 3.885846, 13.762331], [1.513977, 3.885846, 16.849312], [1.513977, 3.885846, 19.936293], [4.414574, 4.054143, 10.67535], [4.414574, 4.054143, 13.762331], [4.414574, 4.054143, 16.849312], [4.414574, 4.054143, 19.936293], [-1.205242, 8.082825, 13.762331], [-1.205242, 8.082825, 16.849312], [-1.205242, 8.082825, 19.936293], [1.381438, 8.207431, 10.67535], [1.381438, 8.207431, 13.762331], [1.381438, 8.207431, 16.849312], [1.381438, 8.207431, 19.936293], [-1.386282, 11.984936, 13.762331], [-1.386282, 11.984936, 16.849312], [-1.386282, 11.984936, 19.936293], [3.024133, 4.14363, 12.218841], [3.024133, 4.14363, 15.305822], [3.024133, 4.14363, 18.392803], [-0.011925, 8.022356, 12.218841], [-0.011925, 8.022356, 15.305822], [-0.011925, 8.022356, 18.392803], [-0.011925, 8.022356, 0.0], [1.319384, 1.822645, 10.67535], [1.319384, 1.822645, 13.762331], [1.319384, 1.822645, 16.849312], [1.319384, 1.822645, 19.936293], [1.597009, 10.188692, 13.762331], [1.597009, 10.188692, 16.849312], [1.597009, 10.188692, 19.936293], [4.357974, 1.011979, 12.218841], [4.357974, 1.011979, 15.305822], [4.357974, 1.011979, 18.392803], [-1.42324, 10.978329, 12.218841], [-1.42324, 10.978329, 15.305822], [-1.42324, 10.978329, 18.392803], [-1.42324, 10.978329, 0.0], [0.061855, 5.051211, 10.67535], [0.061855, 5.051211, 13.762331], [0.061855, 5.051211, 16.849312], [0.061855, 5.051211, 19.936293], [3.004398, 7.287177, 13.762331], [3.004398, 7.287177, 16.849312], [3.004398, 7.287177, 19.936293]]}, "structure_after_relaxing_A": {"symbols": ["O", "O", "O", "O", "O", "O", "O", "O", "O", "O", "O", "O", "O", "O", "O", "O", "O", "O", "O", "O", "O", "O", "O", "O", "O", "O", "O", "O", "O", "O", "O", "O", "O", "O", "O", "O", "O", "O", "O", "O", "O", "O", "In", "In", "In", "In", "In", "In", "In", "Al", "Al", "Al", "Al", "Al", "Al", "Al", "Al", "Al", "Al", "Al", "Al", "Al", "Al", "Al", "Al", "Al", "Ga", "Ga", "Ga", "Ga", "O", "O", "O", "O", "O", "O", "O", "O", "O", "O", "O", "O", "O", "O", "O", "O", "O", "O", "O", "O", "O", "O", "O", "O", "O", "O", "O", "O", "O", "O", "O", "O", "O", "O", "O", "O", "O", "O", "O", "O", "O", "O", "In", "In", "In", "Ga", "Ga", "Ga", "Ga", "Ga", "Ga", "Ga", "Ga", "Ga", "Ga", "Ga", "Ga", "Ga", "Ga", "Ga", "Ga", "Ga", "Ga", "Ga", "Ga", "Ga", "Ga", "Ga", "Ga", "Ga"], "cell": [[5.861, 0.0, 0.0], [-2.865968, 12.101253, 0.0], [0.0, 0.0, 21.479784]], "positions": [[0.13052, 1.777972, 0.069057], [0.154169, 1.766543, 3.058765], [0.159737, 1.756976, 6.1002], [0.121046, 1.779964, 9.083917], [2.771654, 1.903715, 3.045865], [2.765634, 1.881011, 6.1002], [2.77945, 1.902824, 9.092357], [0.150172, 6.009996, 0.092381], [0.144886, 5.822168, 3.082689], [0.118503, 5.802652, 6.1002], [0.137809, 5.869164, 9.057247], [2.910515, 6.264096, 3.006283], [2.863326, 6.212323, 6.1002], [2.92023, 6.267322, 9.206539], [0.214275, 10.067451, 0.032578], [0.220196, 10.205297, 3.042204], [0.2272, 10.226777, 6.1002], [0.21299, 10.196709, 9.1595], [2.82315, 10.309277, 3.053778], [2.823829, 10.350799, 6.1002], [2.816655, 10.28223, 9.139869], [4.339068, 0.066291, 1.53719], [4.350414, 0.113866, 4.57515], [4.344064, 0.085175, 7.611511], [1.445952, 3.794341, 1.51784], [1.434, 3.742733, 4.57515], [1.44371, 3.751889, 7.625384], [1.504132, 3.828266, 10.687361], [4.416392, 4.084888, 1.526198], [4.383149, 4.023497, 4.57515], [4.384025, 4.03205, 7.622156], [-1.260504, 8.115859, 1.361646], [-1.340669, 8.144928, 4.57515], [-1.346146, 8.166127, 7.638726], [-1.271726, 8.121455, 10.853636], [1.467747, 8.327751, 1.439359], [1.529859, 8.385944, 4.57515], [1.510561, 8.377912, 7.63936], [-1.362367, 12.025625, 1.582438], [-1.364473, 11.997705, 4.57515], [-1.370216, 11.9904, 7.625712], [-1.374532, 11.973517, 10.627181], [3.019078, 4.084804, -0.005466], [2.982593, 4.090311, 3.040596], [2.972415, 4.048609, 6.1002], [2.991603, 4.092782, 9.151943], [0.028541, 7.996868, 3.002939], [0.049844, 8.015556, 6.1002], [0.010946, 8.012838, 9.206973], [1.332077, 1.781161, 1.553872], [1.315559, 1.74668, 4.57515], [1.330048, 1.754248, 7.609529], [1.61485, 10.301459, 1.557499], [1.657346, 10.36908, 4.57515], [1.652782, 10.337928, 7.605659], [1.612791, 10.28748, 10.639109], [4.372279, 1.009741, 0.037058], [4.380454, 1.018679, 3.046385], [4.383162, 1.019342, 6.1002], [4.3657, 1.006371, 9.120889], [-1.402274, 11.06244, 3.067016], [-1.393418, 11.080369, 6.1002], [-1.412463, 11.03932, 9.123506], [0.064062, 4.942885, 1.533221], [0.038092, 4.863841, 4.57515], [0.042999, 4.860237, 7.600401], [2.99432, 7.267343, 1.448188], [2.976812, 7.229841, 4.57515], [2.971359, 7.238489, 7.64051], [2.983539, 7.275003, 10.759681], [0.135987, 1.835931, 12.207726], [0.136097, 1.854593, 15.305822], [0.134847, 1.842697, 18.400535], [2.73841, 1.932205, 12.225163], [2.745886, 1.959608, 15.305822], [2.742035, 1.953945, 18.393246], [2.787576, 1.910407, 0.064647], [0.136843, 6.066777, 12.189648], [0.1395, 6.067991, 15.305822], [0.147937, 6.062134, 18.411038], [2.924745, 6.235738, 12.266652], [2.956919, 6.281229, 15.305822], [2.953416, 6.266989, 18.376689], [2.924834, 6.226283, -0.059194], [0.208782, 10.067193, 12.184729], [0.186594, 10.015025, 15.305822], [0.190316, 10.025354, 18.406155], [2.768993, 10.218399, 12.153803], [2.810455, 10.108569, 15.305822], [2.800321, 10.135854, 18.416949], [2.785938, 10.222129, 0.063133], [4.336319, 0.04447, 10.618037], [4.322226, 0.018612, 13.76078], [4.326819, 0.004316, 16.849312], [4.33231, 0.073223, 20.004993], [1.506342, 3.879277, 13.768227], [1.513977, 3.885846, 16.849312], [1.503105, 3.853395, 19.947572], [4.392107, 4.003606, 10.68964], [4.42076, 4.055991, 13.767337], [4.414574, 4.054143, 16.849312], [4.422113, 4.045451, 19.935825], [-1.209255, 8.095531, 13.785816], [-1.205242, 8.082825, 16.849312], [-1.194376, 8.066943, 19.911773], [1.456635, 8.327988, 10.771424], [1.391553, 8.225533, 13.758745], [1.381438, 8.207431, 16.849312], [1.398863, 8.224149, 19.942503], [-1.391783, 11.975401, 13.757704], [-1.386282, 11.984936, 16.849312], [-1.374006, 11.988625, 19.946539], [3.015619, 4.098486, 12.236533], [3.024133, 4.14363, 15.305822], [3.023809, 4.123771, 18.396022], [0.010502, 8.064765, 12.280415], [-0.011925, 8.022356, 15.305822], [-0.00152, 8.028948, 18.380539], [0.026022, 8.039906, -0.062175], [1.298263, 1.784001, 10.645548], [1.314904, 1.807407, 13.757795], [1.319384, 1.822645, 16.849312], [1.286901, 1.80815, 19.969962], [1.609319, 10.219995, 13.738988], [1.597009, 10.188692, 16.849312], [1.604566, 10.245701, 19.976642], [4.356053, 0.996828, 12.195437], [4.357974, 1.011979, 15.305822], [4.352049, 1.00572, 18.409073], [-1.421504, 10.99636, 12.190657], [-1.42324, 10.978329, 15.305822], [-1.42158, 10.989087, 18.400825], [-1.410375, 11.015693, 0.037441], [0.047578, 4.980565, 10.680606], [0.065016, 5.05652, 13.750678], [0.061855, 5.051211, 16.849312], [0.065803, 5.05491, 19.971417], [3.008228, 7.282219, 13.775692], [3.004398, 7.287177, 16.849312], [3.011706, 7.272919, 19.910866]]}}, "run_times": ["r²SCAN relaxation of a strained layer in the DFT code, 2 runs (20 atoms): 73 s each on 16 vCPUs (AMD EPYC, Intel Xeon).", "r²SCAN bands and permittivity of a strained layer in the DFT code, 2 runs (20 atoms): 154 to 179 s each on 16 vCPUs (Intel Xeon).", "r²SCAN, HSE06, dielectric-dependent hybrid and spin–orbit levels of a strained layer in the DFT code, 2 runs (20 atoms): 63 to 131 s each on 16 vCPUs (AMD EPYC, Intel Xeon).", "r²SCAN relaxation of the superlattice (140 atoms): 193 s on 16 vCPUs (AMD EPYC)."]}